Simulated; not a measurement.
{"formula": "Y3Mg2Ag", "space_group": "P4/mmm", "property": "optical response and colour of a metal", "method": {"name": "r²SCAN", "program": "dft", "known_error": "In our tests on 21 metals, its reflectance near 633 nm missed the measured one by 4 percentage points in the median, but by 19 to 28 in copper, TiN and AuAl₂, and in an earlier test by 38 in VN."}, "notes": ["The spectrum is that of independent particles, without local fields or spin–orbit coupling. The free electrons' damping isn't calculated, but taken as 0.1 eV. The transitions between bands are smeared by 0.1 eV, and their lifetimes, which would smooth peaks and dips, are left out.", "A reflectance is a flat surface's at normal incidence, and the colour is that of its mirror reflection in daylight. They and ε are means over polarisations. The film is free-standing and has that mean ε, and the sunlight is AM1.5G. The sphere is far smaller than the wavelength, and a value for a range is a mean over photon energy. The dip is the lowest clear local minimum from 390 to 750 nm, and its place is only rough.", "These are the figures of the magnetic order that is given, and can change much with that order. The plasma energy and colour can be far off if the moments are false.", "The lowest plasmon is taken as the first energy at which ε₁ rises through zero with an ε₂ under 2, or under 5 if that zero is sharp. The strongest peak of energy loss can lie far higher. Over 8 eV ε₁ often grazes zero, so the plasmon can be many eV wide, and another zero could have counted. Its energy hasn't been tested against measurement."], "caution": "The crystal's structure or ground state is in some doubt; see the notes after the results.", "structure": {"cell": {"a": 3.723, "c": 11.396}, "sites": [["Y", "1a", 0, 0, 0], ["Y", "2g", 0, 0, 0.3464], ["Mg", "2h", 0.5, 0.5, 0.1694], ["Ag", "1d", 0.5, 0.5, 0.5]], "relaxed_in": "r²SCAN", "starting_structure": "a calculated one from the Alexandria database"}, "values": {"unscreened_plasma_energy_of_free_electrons_eV": 3.46, "least_unscreened_plasma_energy_over_polarisations_eV": 3.29, "polarisation_of_plasmon_and_onset": "none, as they are those of the mean ε", "lowest_plasmon_eV": 11.1, "interband_onset_eV": null, "reflectance_percent": {"450 nm": 47, "550 nm": 52, "633 nm": 53, "650 nm": 53}, "permittivity_at_633_nm": {"ε1": -2.7, "ε2": 15}, "dip_in_reflectance": {"wavelength_nm": 450, "reflectance_percent": 47}, "interband_ε2": {"0.5 eV": 50, "0.75 eV": 31, "1 eV": 22, "1.25 eV": 19, "1.5 eV": 18, "2 eV": 14, "3 eV": 10, "5 eV": 5.1}, "plasmonic_quality_−ε1/ε2_at_633_nm": 0.18, "colour_CIELAB": {"L*": 77, "a*": -1, "b*": 4, "C*": 4}, "sunlight_absorbed_by_an_opaque_piece_percent": 44, "daylight_through_a_10_nm_film_percent": 32, "width_of_hyperbolic_range_eV": 0.0, "absorption_of_a_small_sphere_in_water_um2_per_um3": {"400 to 700 nm": 22, "700 to 1350 nm": 7.6}, "mean_interband_ε2_from_800_to_2500_nm": 26}, "ground_state": {"method": "r²SCAN", "program": "dft", "energy_above_hull_meV_per_atom": 6, "magnetic_order": "ferromagnetic", "kind_of_order_is_decided_in_this_method": false}, "notes_on_the_results": {"notes": ["The free electrons' plasma energy is 3.46 eV (3.5 across c and 3.3 along c). The mean ε₁ first rises through zero at 4.67 eV, but with an ε₂ of 4.4 that is too damped to count as a plasmon. With such a loss a zero counts only if its width is under a fifth of its energy, and this one's width is 1.98 eV. The lowest zero that is sharp, or has little loss, is the plasmon at 11.10 eV.", "Up to 8 eV, the mean ε₂ of the transitions between bands has a local peak of 5.9 at 6.3 eV. It is already over 1 at 0.3 eV, the lowest energy that is looked at, so no onset is given. A clear window, in which it stays under 1 just above the plasmon, is looked for only where the plasmon lies under 5 eV.", "At 633 nm, depending on the polarisation, it reflects 51% across c and 56% along c, a contrast of 5 points.", "Between 0.5 and 5 eV, a small sphere of it in water absorbs with its most prominent peak at 4.44 eV, where its cross-section for each volume is 82 μm² per μm³ and ε is −1.6 + 4.3i for the polarisation that absorbs most. The sphere's plasmon needs ε₁ near −3.5 and a small ε₂.", "From 4.83 eV to 5.27 eV, ε₁ is negative for one polarisation and positive for another, and that is the widest of several such stretches. But to count as hyperbolic it has to be larger in size than ε₂ in both, and no such range is 0.05 eV wide. Within that stretch it comes nearest at 5.07 eV, where ε is 0.35 + 5.1i across c and −0.41 + 5.7i along c.", "The remaining notes are on the crystal's structure and ground state.", "The magnetic order is undecided, since a rougher run with opposed spins, which are slight within the atomic spheres, ended near or below parallel spins and wasn't followed up. DFT often gives a metal weak moments that the real one lacks, so this one's may not be real."]}, "run_times": {"this_property": ["r²SCAN single point with independent-particle optics (6 atoms, 588 k-points, 147-point k-mesh for the optics, 97 bands, k·p interpolation between the k-points, spin-polarised): 58 s on 4 vCPUs (AMD EPYC)."]}}